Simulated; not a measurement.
{"title": "Zr dissolved in HfN", "series": ["Guests in HfN, on the Hf site", "Zr in conducting nitrides, on a metal's site"], "method": "Plane-wave PAW DFT in our DFT code, in a neutral periodic cell of the ideal crystal, of fixed size, at 0 K, with no zero-point energy or spin–orbit coupling. The learned potential PET-OMat-S 1.0 proposed starting structures, and gives none of the values. r²SCAN relaxed them with quicker settings: a 2×2×2 k-mesh, a smearing of 0.2 eV, coarser grids, larger cores for a host's late metals, and plane waves that fade out around 390 eV. r²SCAN's energies are single points at those structures, on a 6×6×6 mesh (interpolated from a coarser one) with that cutoff at 510 eV and a search for lower electronic and magnetic states, and are extrapolated from a smearing of 0.1 eV to none. PBEsol, RPBE and optB86b-vdW gave single points on the coarse mesh, with spin only where r²SCAN has moments and with those structures stretched to each one's own lattice, and take r²SCAN's correction for the mesh.", "definitions": "A solution energy is that of putting one guest atom in the crystal, and is positive where that costs energy. The guest comes from hexagonal close-packed Zr. A removed host atom goes to a reservoir at either of two limits. Each is where the host meets that pure element (hexagonal close-packed Hf; N₂ gas) or, if that comes first, where the other element's vacancies cost nothing. Each method has its own limits, which are named as in r²SCAN. These are outer bounds, which ignore antisites, the host's other compounds and any that the guest would form. A relaxation volume is by how much the defect would swell a free crystal, from the cell's pressure. The strain energy is roughly what that swelling would take off the solution energy, and hasn't been taken off. A route's highest saddle includes the making of any vacancy, and so is its activation energy in equilibrium, along its easiest direction. Routes and sites that aren't listed aren't compared, and may be lower.", "known_errors": "These solution energies haven't been checked against measurements. In compounds, activation energies were on average 51% off the measured ones, and 9 of 10 were too high. That misses our mark for the values. In tests, a final mesh 1.6 times as dense moved 9 solution energies by 0.03 eV on average (0.9% of their size, and 0.06 eV at most). Cells of twice the size moved 15 solution energies by 0.05 eV on average (1.4% of their size, and 0.19 eV at most). VASP in our DFT code's place moved 9 solution energies by 0.01 eV on average (0.3% of their size, and 0.03 eV at most).", "host": {"name": "HfN", "structure": "rock salt", "space_group": "Fm-3m (225)", "r²SCAN lattice constants, Å": [4.526, 4.526, 4.526], "r²SCAN bulk modulus, GPa": 282, "supercell": "128 sites, at least 12.8 Å from their images", "formation energy, eV per atom": {"r²SCAN": -1.88, "PBEsol": -1.88, "RPBE": -1.46, "optB86b-vdW": -1.88}, "r²SCAN mean Bader charges, e": {"Hf": 2.02, "N": -2.02}, "r²SCAN chemical potentials, in eV from the pure elements'": {"Hf-rich (where N vacancies cost nothing)": {"Hf": -0.43, "N": -3.33}, "N-rich (where Hf vacancies cost nothing)": {"Hf": -1.31, "N": -2.44}}}, "sites": {"on the Hf site": {"solution energy, eV": {"against pure Hf": {"r²SCAN": -0.18, "PBEsol": -0.16, "RPBE": -0.22, "optB86b-vdW": -0.18}, "Hf-rich (where N vacancies cost nothing)": {"r²SCAN": -0.6, "PBEsol": -0.5, "RPBE": -0.59, "optB86b-vdW": -0.5}, "N-rich (where Hf vacancies cost nothing)": {"r²SCAN": -1.49, "PBEsol": -2.4, "RPBE": -1.36, "optB86b-vdW": -2.16}}, "agreement": "r²SCAN, PBEsol, RPBE and optB86b-vdW put its value against pure Hf from -0.22 to -0.16 eV, a spread of 33% of r²SCAN's value.", "in r²SCAN": {"guest's nearest atoms' distances, Å": {"N": [2.3, 2.3, 2.3, 2.3, 2.3, 2.3]}, "guest's Bader charge, e": 1.84, "guest's Bader volume, Å³": 11.6, "guest's moment, μB": 0.0, "relaxation volume, Å³": 1.0, "those distances in the perfect crystal, Å": {"N": [2.26, 2.26, 2.26, 2.26, 2.26, 2.26]}, "guest's distance from the site, Å": 0.0, "largest move of a host atom, Å": 0.04, "strain energy of the fixed cell, eV": 0.0, "atoms around the guest (x y z from it, Å)": "N 0.00 0.00 -2.30; N 0.00 0.00 2.30; N 0.00 -2.30 0.00; N -2.30 0.00 0.00; N 0.00 2.30 0.00; N 2.30 0.00 0.00; Hf -2.26 -2.26 0.00; Hf -2.26 0.00 -2.26; Hf 2.26 2.26 0.00; Hf 0.00 2.26 2.26; Hf 0.00 -2.26 -2.26; Hf 2.26 0.00 2.26; Hf -2.26 2.26 0.00; Hf 0.00 2.26 -2.26; Hf -2.26 0.00 2.26; Hf 0.00 -2.26 2.26; Hf 2.26 0.00 -2.26; Hf 2.26 -2.26 0.00"}}}, "compared": {"Hf-rich (where N vacancies cost nothing)": {"each route's highest saddle over the guest on its lowest site, eV": {"by Hf vacancies": {"r²SCAN": 5.63, "PBEsol": 6.8, "RPBE": 5.2, "optB86b-vdW": 6.43}}}, "N-rich (where Hf vacancies cost nothing)": {"each route's highest saddle over the guest on its lowest site, eV": {"by Hf vacancies": {"r²SCAN": 4.75, "PBEsol": 4.9, "RPBE": 4.44, "optB86b-vdW": 4.78}}}}, "run_times": ["r²SCAN relaxation of the perfect supercell, in our DFT code (128 atoms): 129 s on 16 vCPUs (AMD EPYC).", "r²SCAN single points at the full cutoff, on the fine mesh with a search for lower electronic states, and on the coarse mesh, in our DFT code, 2 runs (128 atoms): 49 s each on one H100.", "single points in PBEsol, RPBE, optB86b-vdW, in our DFT code (128 atoms): 206 s on 8 vCPUs (AMD EPYC).", "relaxations of a reference crystal or molecule in each functional, in our DFT code, 8 runs (2 atoms): 7 to 22 s each on 8 vCPUs (AMD EPYC).", "a search for single sites' forms with the learned potential PET-OMat-S 1.0, which only proposes structures (128 atoms): 50 s on 4 vCPUs (Intel Xeon).", "r²SCAN relaxations of one site, in our DFT code (128 atoms): 207 s on 8 vCPUs (AMD EPYC 9755).", "single points in PBEsol, RPBE, optB86b-vdW, in our DFT code (128 atoms): 12 s on one H100."]}